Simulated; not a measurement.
{"formula": "MgRh4Zn3", "space_group": "R-3m", "property": "plasma frequency and Fermi velocity", "method": {"name": "r²SCAN", "program": "The DFT code and BoltzTraP2 26.3.1", "known_error": "In our tests on 28 metals, its plasma frequencies missed the measured ones by 13% in the median and were mostly too high, most of all in the magnets Fe and FeSn, at 1.7 and 2.6 times the measured."}, "notes": ["BoltzTraP2 interpolated the bands from 1513 irreducible k-points. The sums over the Fermi surface are at 300 K, without spin–orbit coupling. The plasma frequency is Drude's, unscreened. All electrons are taken to have one mean free path λ, which isn't calculated. Correlations that make electrons heavier are left out."], "values": {"plasma_frequency_eV": 6.33, "rms_fermi_velocity_1e5_m_per_s": 6.65, "resistivity_times_mean_free_path_1e-16_ohm_m2": 8.51, "lowest_plasma_frequency_eV": 6.19, "highest_plasma_frequency_eV": 6.4, "resistivity_times_mean_free_path_along_best_axis_1e-16_ohm_m2": 8.38, "resistivity_times_mean_free_path_along_worst_axis_1e-16_ohm_m2": 8.79}, "structure": {"cell": {"a": 4.255, "c": 20.833}, "sites": [["Mg", "3a", 0, 0, 0], ["Rh", "6c", 0, 0, 0.1274], ["Rh", "6c", 0, 0, 0.3773], ["Zn", "3b", 0, 0, 0.5], ["Zn", "6c", 0, 0, 0.2512]], "relaxed_in": "r²SCAN", "starting_structure": "a calculated one from the Alexandria database"}, "ground_state": {"method": "r²SCAN", "program": "dft", "energy_above_hull_meV_per_atom": 1, "magnetic_order": "none"}, "notes_on_the_results": {"notes": ["The plasma frequency is 6.40 eV in the ab plane and 6.19 along c, with a root mean square of 6.33. On their own k-mesh, these sums have 0.47 states per eV and atom at the Fermi level.", "The resistivity times λ is 8.38 × 10⁻¹⁶ Ω m² in the ab plane and 8.79 along c, with a harmonic mean of 8.51."]}, "run_times": {"this_property": ["r²SCAN single point with band energies (8 atoms, 500 k-points, bands at 98 k-points): 17 s on 4 vCPUs (AMD EPYC).", "r²SCAN single point with band energies, 6 runs (8 atoms, 500 k-points): from 8 s (bands at 213 k-points) to 22 s (bands at 1,513 k-points) on 16 vCPUs (AMD EPYC), summing to 67 s.", "BoltzTraP2, band interpolation and Boltzmann transport, 4 runs (8 atoms, 8 bands): from 13 s (98 irreducible k-points) to 25 s (1,513 irreducible k-points) on 4 vCPUs (Intel Xeon), summing to 67 s.", "Together these used 23 vCPU-minutes."]}}